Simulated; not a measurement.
{"formula": "BaSe2", "space_group": "C2/c", "property": "electronic permittivity and Born charges", "method": {"name": "HSE06 perturbation theory, with the ions held, on the structure from r²SCAN+rVV10", "program": "dft", "known_error": "In our tests of HSE06 on 19 crystals without moments, the electronic permittivity was typically 2% from the measured one, and at worst 35% too low."}, "notes": ["The structure's stability wasn't tested in HSE06."], "caution": "Some of these results are doubtful; see the notes after them.", "values": {"electronic_permittivity": null, "refractive_index": null, "principal_refractive_indices": null, "birefringence": null, "reflectance_below_the_gap": null, "electronic_polarisability_Å3_per_formula_unit": null, "electronic_permittivity_tensor": null, "born_charges_e": null}, "structure": {"cell": {"a": 9.775, "b": 4.915, "c": 9.314, "beta": 117.87}, "sites": [["Ba", "4e", 0, 0.1279, 0.25], ["Se", "8f", 0.1567, 0.3711, 0.0271]], "relaxed_in": "r²SCAN+rVV10", "starting_structure": "a measured one from the Crystallography Open Database"}, "ground_state": {"method": "r²SCAN+rVV10", "program": "dft", "energy_above_hull_meV_per_atom": 11, "magnetic_order": "none"}, "notes_on_the_results": {"notes": ["The numbers that follow are only as calculated, and are too unsure to count as results. The response to a field didn't converge with the k-points of our usual mesh, and no finer one was run.", "Electronic permittivity ε∞, with the ions held: 5.13 along b, and from 4.32 to 8.01 in the plane of a and c, with a mean of 5.82. Well below the gap and above the vibrations, the mean gives a refractive index of 2.412, and the birefringence is 0.752.", "Born charges in e, as means over directions: Ba +2.61, Se −1.31 (principal values −1.52, −1.35 and −1.04).", "Where the gap without exact exchange is narrow or closed, as it is here, HSE06's electronic permittivity can be far off.", "The remaining notes are on the crystal's structure and ground state.", "At its size, the gap in r²SCAN+rVV10 is typically 20 to 40% too narrow, by our tests, and can be under half the real one."]}, "run_times": {"this_property": ["HSE06 single point (6 atoms, 60 k-points): 17 s on 16 vCPUs (AMD EPYC).", "HSE06 DFPT permittivity and Born charges with their ground state (6 atoms, 60 k-points): 11 min on 32 vCPUs (AMD EPYC).", "Together these used 5.9 vCPU-hours."]}}